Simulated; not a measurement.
{"formula": "KNaO", "space_group": "P4/nmm", "property": "band gap", "method": {"name": "HSE06, without phonons or spin–orbit coupling, but for the values that name the coupling", "program": "dft", "known_error": "In our tests on 150 semiconductors to which it gave 1 to 4 eV, HSE06 missed the measured gap by 0.3 eV on average, and was up to about 1 eV too narrow in ionic ones."}, "values": {"band_gap_eV": 3.84, "gap_type": "indirect", "valence_top_at": "Z", "conduction_bottom_at": "Γ", "least_direct_gap_eV": 3.94, "least_direct_gap_at": "Γ", "band_gap_with_spin_orbit_eV": 3.83}, "structure": {"origin_choice": 2, "cell": {"a": 3.966, "c": 6.175}, "sites": [["K", "2c", 0.25, 0.25, 0.365], ["Na", "2a", 0.75, 0.25, 0], ["O", "2c", 0.25, 0.25, 0.7937]], "relaxed_in": "r²SCAN", "starting_structure": "a calculated one from the Materials Project"}, "ground_state": {"method": "r²SCAN", "program": "dft", "energy_above_hull_meV_per_atom": 2, "band_gap_eV": 3.03, "magnetic_order": "none"}, "notes_on_the_results": {"notes": ["The gap with spin–orbit coupling is HSE06's, less the 0.01 eV that the coupling takes from the gap in r²SCAN on this structure."]}, "run_times": {"this_property": ["HSE06 single point with band energies (6 atoms, 75 k-points, bands at 6 k-points): 8 s on 16 vCPUs (AMD EPYC).", "r²SCAN+SOC single point with band energies (6 atoms, 96 k-points, with a search for the band edges over many further k-points): 5 s on 16 vCPUs (AMD EPYC).", "Together these used 3.5 vCPU-minutes.", "Of these, the runs added for a study of the band edges with spin–orbit coupling (methods run: r²SCAN+SOC) used 80 vCPU-seconds.", "A calculation may also rest on runs that weren't added for it."]}}